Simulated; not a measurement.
{"film": "Rh", "face": "Rh(100)", "precursor": "[RhCl(CO)2]2", "co_reactants": ["O2", "H2"], "about": "A calculated cycle of thermal atomic layer deposition (ALD), in growth on one face of the film itself, so it says nothing of nucleation on another material. Its values are calculated, and use a measurement only where they say so. The precursor and the process may never have been tried, and volatility wasn't calculated. * marks an adsorbed species, (g) a gas and (s) a solid. Formulas show which atoms are joined, and no multiple bonds.", "caveat": "In rev-vdW-DF2's tests of this slab with Cl, CO and an adatom, a finer k-mesh than the energies' moved an energy of adsorption by up to 0.01 eV (0.6%), a wider cell (where the site was the same) by 0.007 eV (0.4%), and more held layers by 0.02 eV (1.1%), where the percentages are of those energies' mean size.", "series": ["Thermal ALD on Rh(100) with O2 and then H2, in which the metal's precursor changes", "Thermal ALD on Rh(100) from [RhCl(CO)2]2, in which the co-reactant changes", "Thermal ALD from [RhCl(CO)2]2 and O2 and then H2, in which the film or its face changes"], "conditions": "[RhCl(CO)2]2 at 10 Pa for 2 s, then O2 at 100 Pa for 10 s, then H2 at 100 Pa for 10 s, each followed by 5 s in vacuum. Single RhCl(CO)2 units are in equilibrium with larger molecules, which are taken to land as such units with no barrier.", "method": {"slab": "The slab was cut from the crystal at rev-vdW-DF2's lattice (a = 3.811 Å), and is 7.6 Å thick, with its lowest 60% of atoms held. In rev-vdW-DF2 its surface energy is 14% above that of the lowest face that was tried, (111).", "dft": "Plane-wave PAW DFT in our DFT code. Each adsorbed fragment and each step was calculated alone on a slab about 11 to 14 Å wide. Learned potentials proposed poses and paths, and rev-vdW-DF2 gave the structures and the adsorbates' harmonic vibrations. r²SCAN+rVV10, optB88-vdW and RPBE are single points on those. optB88-vdW is close kin to rev-vdW-DF2, so their agreement shows little. RPBE has no dispersion, and can leave a molecule unbound on those structures, which acts as a false barrier to its landing, so its kinetics means little for bulky precursors.", "network": "The steps were listed by rule: the loss of each ligand, the scissions of small fragments, chosen transfers of H and of ligands, and the ways to volatile products. A step outside that list may be faster. A metal complex or silane that any of our cycles doses is taken only in the pose in which it lands, even where a step makes it on the face. Some have a form that is lower by 0.2 to about 2 eV, so such a step can be far too slow. No step here joins C* to C2*, which can matter. ", "rates": "Harmonic transition-state theory, on the adsorbates' own modes less a saddle's lowest, with those under 50 cm⁻¹ raised to that, and ideal gases with their full entropy. There's no tunnelling, and equivalent paths count once. Diffusion and a molecule's landing in its adsorbed state are assumed to have no barrier. An atom joins or leaves a solid, with no barrier, as a bare adatom. On a flat face a lone one usually lies well above the solid, so the last ligand may leave more easily at a real step or island. A metal atom can also do so with one of the face's O, as at a kink, and in a further run with one halogen. Either can give etching, which may or may not be real. Where DFT's layers of a compound film's own elements, or of Al or Zn, gather into islands, atoms also pass straight between those and the solids, which can speed etching as well as growth, though a step's values are a lone adatom's. Other atoms first have to leave theirs.", "simulation": "Our own mean-field rate equations, with 15 sites a nm² and nothing fitted to measurements, ran from the clean face for up to 100 cycles. Residues can go on building up for thousands, so even a growth that isn't marked as still changing may later fall, or stop. By-products never return, one with a metal, Si or B but no C or H leaves no faster than its vapour pressure in that functional allows (where it isn't also a reactant, and the calculated solids and 100 Pa of O2 can make it up; RPBE's is often many powers of ten above the others', and can give false etching), and the face keeps its structure. In a cycle, residues stay on top and block the face, and a solid that their chemical potentials favour is only noted. The precursor was also run by itself, on the steps that all its cycles on this face share, and once more with its metal's carbides, nitrides, oxides and phosphides free to grow and one atomic layer of the film within reach. Any carbon of its own can also become graphite, with no barrier, in a third such run, and in no other. In those three its own O, and its N except on a nitride, are crowded as its other fragments are. No other solid has a surface of its own, so the model can miss the growth of an oxide that ends a real window. The cycles ended sooner only where they repeated exactly, or were very slow to integrate. Any others are marked as still changing if their deposit varied by over 5% plus 0.005 atoms a nm² in the last 30, unless they swing. A swing's mean can depend on the time steps. Bare foreign adatoms that are under 1e-20 a site name no solid, unless the face also holds islands of them, or bare carbon chains. A gas whose solids weren't calculated is assumed to have another halide's vapour pressure: RhCl3 takes RhI3's. In rev-vdW-DF2 at 300 °C, 37 pairs of one metal's like chlorides, bromides and iodides, of which at least one was under 100 Pa, differed by a mean 0.8 powers of ten (6% of the free energy of vaporisation), and Mo's and Rh's fluorides by up to 4.", "crowding": "A fragment's binding weakens as in DFT's layers of it, or of one with the same two or more atoms other than H, and steeply beyond the densest, which a small cell can make too sharp for a large ligand. Any other, and NH3, is raised by the layer's spreading pressure times its van der Waals footprint, and if it's volatile by at most its binding. Any attraction in DFT's layers is left out, unless single atoms gather into islands. A gas with a calculated vapour pressure counts as volatile above 1e-4 Pa, a sharp switch that can itself start or stop the growth. Only this cycle's own layers lend their curves, so another cycle on this face may crowd the same fragment differently. A molecule that may lie on top of the layer takes almost no room, so one that evaporates slowly can pile up past a layer. A metal complex's saddle is raised as its reactants are, and any other by the mean of its two sides. There are no hydrogen bonds between unlike species, so NH3 and H2O are hindered too much. In 5678 of our rev-vdW-DF2 calculations of a fragment or a saddle in a layer of another, made after this rule was chosen, the mean rise was 0.52 eV, and 0.80 eV by this rule, whose mean error was 0.50 eV (77% of the rises' mean size). 40% of those layers were of O, CO, Cl or F, and 75% on pure metals. A full layer can jam, since a step's products need their whole size in it, which can give a false lack of growth. Growth can be very sensitive to those sizes: making one residue 7% smaller cut one cycle's a hundredfold, and giving fragments that differ only in H their own sizes, in place of one, moved some onsets by over 200 K, in several functionals alike. The model also assumes that H crowds only H, that bare metal atoms crowd only each other, that a co-reactant's own O, N, halogen, Si, B, Al or Zn species crowd only each other (but for O beside a halide or oxide precursor), and that all the rest crowd each other. In DFT's layers those groups do crowd each other. The assumption stands in for a real layer's defects and for reactions on top of it, so the groups' amounts can add up to more than a real face holds. One further run has a single group."}, "checks_against_measurements": ["This model missed our pass mark against published processes (70% of each outcome right, and temperatures within 50 K, better than guessing their median and 75% in order). So did an earlier version, whose cases guided its changes. It ran at its own doses, on flat faces, and is fitted to no case, but wasn't built blind to any. Growth counted, self-limited or not, at any temperature that the paper tried, unless one foreign solid stayed favoured. The figures are rev-vdW-DF2's. Its new cases are too few for a pass. Of 6 processes that grew the metal, it grew it in 3, but all of those are just old cases with one more dose. In 6 that grew an oxide or a nitride, it grew no metal, but nothing else either. For 7 precursors, its temperatures of decomposition were a mean 219 K from the published ones (42% of the absolute temperature; +162 K with its sign), or 120 K (23%; +40 K) if their carbon can become graphite, against 85 K for guessing their median. Many of the published ones are only upper bounds, and one is disputed. On the old cases, which are no test of the changes, it grew the metal in 19 of the 24 that did (RPBE in 4, and rev-vdW-DF2 in 2 if every adsorbate crowds every other), and wrongly in 3 of the 11 that didn't. It was off by 78 K (16%; +58 K) in 18 lowest reported temperatures of growth, against 47 K for guessing, and by 267 K (50%; +255 K) in 8 of decomposition, or 126 K (24%; +37 K) with graphite, against 86 K. Temperatures outside 50 to 650 °C count as those ends, and without graphite 9 of the 15 precursors didn't decompose below 650 °C. Most of the processes that grew the metal burn the ligands of Ru, Rh or Ir, and none confirms the model's growth from a chloride, or of a silicide or an aluminide.", "The model also missed our pass mark on published processes for Co, Cu, Ni, Pt, W and four nitrides, with no silicide or aluminide among them. They were listed beforehand, but the model was then changed after runs on closely related cycles, and a few weren't calculated. In rev-vdW-DF2 it grew the metal in 13 of 15 that did (7 if every adsorbate crowds every other, and 4 in RPBE), though two of those were only a Cu precursor's own decomposition. The count stayed at 13 until more of nitrogen's steps were added, which made it 14, but that came after these results had been seen, so the gain is no test. It grew the metal in just 2 of 12 more that had been set aside as poorer tests. It grew a conducting nitride in 2 of 10 that did, and only from 450 °C. Of 28 that gave an oxide, another nitride or nothing, it wrongly grew the conductor in 11 (4 with that crowding), and nothing in 14. With O₂ or O₃ as the only co-reactant, all 12 processes of Co, Cu, Ni and W really gave oxides, but it gave the metal in 7. It was off by a mean 122 K (23% of the absolute temperature; +89 K with its sign) in 11 lowest reported temperatures of growth, most of all on the nitrides, against 79 K for guessing their median. In 11 temperatures of decomposition, many only bounds and none on Cu or Ni, it was off by 264 K (51%; +264 K), or 135 K (26%; +84 K) with graphite, against 66 K. Those figures count as 650 °C the 2 that didn't grow below that, and the 7 that didn't decompose (1 with graphite).", "Against the tabulated enthalpies of 26 whole reactions of 12 precursors (halides, carbonyls and RuO₄), for each molecule of precursor, the mean absolute error was 1.57 eV (47% of the mean size) in rev-vdW-DF2, 1.59 (47%) in r²SCAN+rVV10, 1.94 (57%) in optB88-vdW and 1.76 (52%) in RPBE. Every one was too far uphill in every method, so the methods' spread doesn't show this error. VASP repeated three of them in all but RPBE, and was a further 0.05 to 0.36 eV uphill (2% to 13% of the error). In rev-vdW-DF2, 93 differences between them of over 0.3 eV (5.1 on average) were 15% off, and 95% had the right sign. So rev-vdW-DF2 missed our pass mark (0.5 eV and 15%). For 3 that burn two precursors' ligands, the mean absolute error was 5.53 eV (8.9% of the mean size) in rev-vdW-DF2, 4.46 (7.1%) in r²SCAN+rVV10, 5.67 (9.1%) in optB88-vdW and 4.88 (7.8%) in RPBE. So rev-vdW-DF2 missed our pass mark (the same).", "Against 15 barriers of small molecules on Ru, Rh, Ir and NiAl, derived from measurements (three are those of functionals that match molecular beams, one of them RPBE), the mean absolute error was 0.41 eV (46% of the mean size) in rev-vdW-DF2, 0.50 (55%) in r²SCAN+rVV10, 0.35 (39%) in optB88-vdW and 0.16 (18%) in RPBE. On average rev-vdW-DF2 put the 7 from the gas 0.56 eV (77%) too low, the 5 splittings on the surface 0.29 eV (31%) too low and the 3 recombinations 0.28 eV (22%) too high. In rev-vdW-DF2, 29 differences between them of over 0.2 eV (0.87 on average) were 58% off, and 86% had the right sign. So rev-vdW-DF2 missed our pass mark (0.2 eV and 25%, with differences under 50% off and 85% right in sign). RPBE met it. Trends between faces are barely tested. No measured case had a halogen, a precursor or a large ligand, or was on Mo or a silicide.", "Against 9 binding energies of H, O and small molecules on Ru, Rh and Ir, derived from measurements, the mean absolute error was 0.33 eV (29% of the mean size) in rev-vdW-DF2, 0.49 (43%) in r²SCAN+rVV10, 0.33 (29%) in optB88-vdW and 0.29 (25%) in RPBE. In rev-vdW-DF2, all of them were too strong. RPBE's error is mostly that of NH₃ and two alkanes, which it binds too weakly or not at all. In rev-vdW-DF2, 7 differences between them of over 0.2 eV (0.61 on average) were 25% off, and 100% had the right sign. So rev-vdW-DF2 missed our pass mark (0.2 eV and 25%, with differences under 50% off and 85% right in sign). Trends between faces are barely tested. No measured case had a halogen, a precursor or a large ligand, or was on Mo or a compound."], "this_network": {"fragments": 50, "steps": {"with a saddle": 88, "with no saddle on their lowest proposed path": 3, "with an estimated top": 2, "dropped, since a fragment of theirs falls apart by itself": 3}, "layers": 11}, "how_steps_are_given": "Each functional's list is the reaction energy and the barrier (electronic, in eV), and log10 of the rate constant per second at 200, 300 and 400 °C. All are for the bare face, and count from reactants that lie apart, so crowding changes them. A rate is the constant times each reactant's coverage, and a landing's is for one site at its dose's pressure. The bonds and the prefactor are rev-vdW-DF2's, and the prefactor goes with the electronic barrier at 300 °C. The lists of fastest steps rank only scissions, chosen transfers and desorption, and not additions or most other reverse steps, which may be faster.", "cycle": {"simulation": "rev-vdW-DF2's at 150 °C", "outcome": "self-limited growth", "its last cycle's balance for each Rh atom, to two figures, without traces but with side reactions, which an endless supply of gas can make huge": "0.5 [RhCl(CO)2]2(g) + H2(g) + 0.5 O2(g) → Rh(s) + 0.5 Cl2(g) + 2 CO(g) + H2O(g)", "doubt": "For its gases to leave at 150 °C, the model's crowding has to weaken their binding: Cl2's by at least 3.4 eV. On a real face they may stay, or react in another way.", "route": "One closed route along that cycle's net flows, for one unit of Rh. Others run beside it, so its net reaction needn't be the balance. By rev-vdW-DF2's free energies, about 1e-2 Pa of each by-product would stop it, and the model lets none build up. On balance this route takes up no O2 and H2.", "net": {"reaction": "1/2 [RhCl(CO)2]2(g) → Rh(s) + 1/2 Cl2(g) + 2 CO(g)", "electronic energy, and free energy at 200, 300 and 400 °C with each gas at 1 bar, in eV": {"rev-vdW-DF2": [2.52, 1.08, 0.81, 0.54], "r²SCAN+rVV10": [2.77, 1.33, 1.06, 0.79], "optB88-vdW": [2.53, 1.08, 0.81, 0.54], "RPBE": [2.61, 1.17, 0.89, 0.63]}, "agreement": "The functionals agree on the sign at 300 °C, where they differ by up to 0.25 eV, or 28% of its mean size.", "by_other_methods": {"about": "Enthalpy at 298 K, partly from measurement. The gases and the solid's free atoms are in each method, in Gaussians, with rev-vdW-DF2's vibrations. The atoms condense by their elements' measured enthalpies of sublimation (CRC Handbook, 2000), and a compound forms from its elements in rev-vdW-DF2. It has no spin–orbit coupling, whose lowering of a heavy atom would put deposition further downhill. No rate or simulation uses it. Against the tabulated enthalpies of 12 reductions of gaseous halides and oxides by H₂, the mean absolute error was 0.46 eV (20% of the mean size) in ωB97M-V, 0.55 (23%) in ωB97M(2) and 0.35 (15%) in CCSD(T). So ωB97M-V missed our pass mark (0.5 eV and 15%). On the 26 reactions by which the slabs' methods were checked, the mean absolute error was 0.72 eV (21% of the mean size) in ωB97M-V, 0.85 (25%) in ωB97M(2) and 0.32 (9.4%) in CCSD(T). On the 3 that burn ligands, the mean absolute error was 1.68 eV (2.7% of the mean size) in ωB97M-V, 1.68 (2.7%) in ωB97M(2) and 0.32 (2.1%) in CCSD(T) (on the 1 that gave a value). No scored case had Rh or Ir.", "enthalpy_at_25_°C_eV": {"ωB97M-V": 1.53, "ωB97M(2)": 2.15}}}, "doses": [{"dose": "[RhCl(CO)2]2", "sum": "1/2 [RhCl(CO)2]2(g) → Rh(s) + 2 CO(g) + Cl*", "steps": [{"step": "[RhCl(CO)2]2(g) → 2 RhCl(CO)2*", "times": "1/2", "rev-vdW-DF2": [-5.65, 0.0, 3.6, 3.6, 3.5], "r²SCAN+rVV10": [-6.49, 0.0, 3.6, 3.6, 3.5], "optB88-vdW": [-5.53, 0.0, 3.6, 3.6, 3.5], "RPBE": [-3.07, 0.0, 3.6, 3.5, 2.6]}, {"step": "RhCl(CO)2* → RhCl(CO)* + CO*", "rev-vdW-DF2": [-0.35, 0.05, 12.2, 12.3, 12.4], "r²SCAN+rVV10": [-0.36, 0.04, 12.4, 12.5, 12.5], "optB88-vdW": [-0.35, 0.04, 12.3, 12.4, 12.5], "RPBE": [-0.4, 0.04, 12.4, 12.4, 12.5], "bonds_at_the_saddle": "Rh–C 2.43 Å", "log10_prefactor": 12.8}, {"step": "RhCl(CO)* → RhCl* + CO*", "rev-vdW-DF2": [0.1, 0.39, 8.8, 9.5, 10.0], "r²SCAN+rVV10": [0.17, 0.36, 9.1, 9.8, 10.3], "optB88-vdW": [0.09, 0.39, 8.8, 9.5, 10.1], "RPBE": [-0.09, 0.41, 8.5, 9.3, 9.8], "bonds_at_the_saddle": "Rh–C 2.72 Å", "log10_prefactor": 12.9}, {"step": "RhCl* → Rh* + Cl*", "rev-vdW-DF2": [-0.23, 0.17, 10.5, 10.8, 11.0], "r²SCAN+rVV10": [-0.38, 0.08, 11.5, 11.7, 11.7], "optB88-vdW": [-0.2, 0.17, 10.5, 10.8, 11.0], "RPBE": [0.12, 0.41, 8.0, 8.7, 9.3], "bonds_at_the_saddle": "Rh–Cl 2.54 Å", "log10_prefactor": 12.3}, {"step": "CO* → CO(g)", "times": "2", "rev-vdW-DF2": [2.12, 2.12, -6.1, -2.3, 0.3], "r²SCAN+rVV10": [2.33, 2.33, -8.4, -4.2, -1.3], "optB88-vdW": [2.06, 2.06, -5.5, -1.8, 0.7], "RPBE": [1.66, 1.66, -1.3, 1.7, 3.7], "log10_prefactor": 16.3}, {"step": "Rh* → Rh(s)", "reaction_energy_eV": {"rev-vdW-DF2": -0.83, "r²SCAN+rVV10": -0.84, "optB88-vdW": -0.76, "RPBE": -0.67}}]}, {"dose": "O2", "sum": "Cl* → 1/2 Cl2(g)", "steps": [{"step": "2 Cl* → Cl2(g)", "times": "1/2", "note": "No minimum was found for Cl2*, whose pieces stand for it.", "rev-vdW-DF2": [4.83, 4.83, -35.2, -26.4, -20.2], "r²SCAN+rVV10": [5.54, 5.54, -42.8, -32.6, -25.5], "optB88-vdW": [4.77, 4.77, -34.6, -25.9, -19.8], "RPBE": [3.73, 3.73, -23.5, -16.7, -12.0], "log10_prefactor": 16.1}]}]}, "competing_reactions": {"fastest_steps_of_each_reactant_and_ligand": {"RhCl(CO)2*": [{"step": "RhCl(CO)2* → RhCl(CO)* + CO*", "values": "as above"}, {"step": "RhCl(CO)2* → Rh(CO)2* + Cl*", "rev-vdW-DF2": [-0.5, 0.09, 11.5, 11.6, 11.7], "r²SCAN+rVV10": [-0.59, 0.06, 11.8, 11.9, 12.0], "optB88-vdW": [-0.47, 0.1, 11.4, 11.5, 11.7], "RPBE": [-0.42, 0.14, 10.9, 11.2, 11.3], "bonds_at_the_saddle": "Rh–Cl 3.14 Å", "log10_prefactor": 12.4}, {"step": "RhCl(CO)2* + O* → RhCl(CO)* + CO2*", "note": "Its top is the highest of several saddles.", "rev-vdW-DF2": [0.33, 1.31, -1.1, 1.4, 3.1], "r²SCAN+rVV10": [0.3, 1.43, -2.4, 0.3, 2.1], "optB88-vdW": [0.36, 1.29, -0.9, 1.5, 3.2], "RPBE": [0.35, 1.3, -1.0, 1.4, 3.1], "bonds_at_the_saddle": "Rh–C 2.19 Å, C–O 1.74 Å", "log10_prefactor": 12.9}, {"step": "RhCl(CO)2* → RhCl(CO)2(g)", "rev-vdW-DF2": [4.02, 4.02, -24.6, -17.2, -12.1], "r²SCAN+rVV10": [4.56, 4.56, -30.3, -22.0, -16.1], "optB88-vdW": [3.98, 3.98, -24.1, -16.9, -11.8], "RPBE": [2.44, 2.44, -7.8, -3.4, -0.3], "log10_prefactor": 18.1}], "O2*": [{"step": "O2* → 2 O*", "rev-vdW-DF2": [-2.43, 0.05, 12.0, 12.1, 12.1], "r²SCAN+rVV10": [-2.73, 0.03, 12.1, 12.2, 12.2], "optB88-vdW": [-2.43, 0.04, 12.0, 12.1, 12.1], "RPBE": [-2.09, 0.08, 11.7, 11.8, 11.9], "bonds_at_the_saddle": "O–O 1.38 Å", "log10_prefactor": 12.5}, {"step": "O2* → O2(g)", "rev-vdW-DF2": [1.94, 1.94, -3.6, -0.2, 2.2], "r²SCAN+rVV10": [1.91, 1.91, -3.3, 0.1, 2.5], "optB88-vdW": [1.97, 1.97, -4.0, -0.4, 2.0], "RPBE": [1.27, 1.27, 3.4, 5.7, 7.2], "log10_prefactor": 16.9}], "H2*": [{"step": "H2* → 2 H*", "note": "Its lowest proposed path had no saddle. Any further barrier is the height of a pose on that path over the lowest one.", "rev-vdW-DF2": [-0.99, 0.01, 12.6, 12.7, 12.8], "r²SCAN+rVV10": [-1.2, 0.03, 12.4, 12.5, 12.6], "optB88-vdW": [-0.89, 0.01, 12.6, 12.7, 12.8], "RPBE": [-0.8, 0.0, 13.0, 13.1, 13.1], "log10_prefactor": 12.8}, {"step": "H2* → H2(g)", "rev-vdW-DF2": [0.05, 0.05, 11.3, 11.2, 11.2], "r²SCAN+rVV10": [0.08, 0.08, 11.0, 11.0, 11.0], "optB88-vdW": [0.07, 0.07, 11.1, 11.1, 11.1], "RPBE": [-0.05, 0.0, 12.4, 12.1, 11.9], "log10_prefactor": 11.7}], "CO*": [{"step": "CO* → CO(g)", "values": "as above"}, {"step": "CO* → C* + O*", "rev-vdW-DF2": [0.24, 2.0, -8.6, -5.0, -2.5], "r²SCAN+rVV10": [0.05, 2.01, -8.7, -5.1, -2.5], "optB88-vdW": [0.37, 2.13, -10.0, -6.1, -3.4], "RPBE": [0.64, 2.31, -11.9, -7.7, -4.8], "bonds_at_the_saddle": "C–O 1.87 Å", "log10_prefactor": 12.6}]}, "the_precursor_alone": {"about": "One dose and purge of the precursor on the clean face at 400 °C, in rev-vdW-DF2's simulation.", "gases_given_off_less_taken_up_per_nm2": {"CO(g)": 5100, "RhCl(CO)2(g)": -2600, "Cl2(g)": 1300, "[RhCl(CO)2]2(g)": -4.0, "Cl(g)": 0.021}, "left_on_each_nm2": {"Cl*": 6.9}, "doubt": "For its gases to leave at 400 °C, the model's crowding has to weaken their binding: Cl2's by at least 2.6 eV. On a real face they may stay, or react in another way.", "one_of_its_routes": "RhCl(CO)2(g) → Rh(s) + 1/2 Cl2(g) + 2 CO(g)", "steps": [{"step": "RhCl(CO)2(g) → RhCl(CO)2*", "rev-vdW-DF2": [-4.02, 0.0, -1.6, 0.5, 2.0], "r²SCAN+rVV10": [-4.56, 0.0, -2.8, -0.5, 1.1], "optB88-vdW": [-3.98, 0.0, -1.8, 0.4, 1.8], "RPBE": [-2.44, 0.0, 1.5, 3.0, 3.6]}, {"step": "RhCl(CO)2* → RhCl(CO)* + CO*", "values": "as above"}, {"step": "RhCl(CO)* → RhCl* + CO*", "values": "as above"}, {"step": "RhCl* → Rh* + Cl*", "values": "as above"}, {"step": "CO* → CO(g)", "times": "2", "values": "as above"}, {"step": "2 Cl* → Cl2(g)", "times": "1/2", "values": "as above"}, {"step": "Rh* → Rh(s)", "values": "as above"}]}, "by_thermodynamics": {"about": "Each reactant's most favourable overall reaction by itself or with the film, whatever its rate, among the calculated solids and this network's gases, by rev-vdW-DF2's free energy at 300 °C.", "[RhCl(CO)2]2": {"reaction": "[RhCl(CO)2]2(g) → 2 Rh(s) + 2 C(s) + 2 CO2(g) + Cl2(g)", "electronic energy, and free energy at 200, 300 and 400 °C with each gas at 1 bar, in eV": {"rev-vdW-DF2": [-0.03, -0.9, -1.07, -1.24], "r²SCAN+rVV10": [0.23, -0.64, -0.81, -0.98], "optB88-vdW": [0.19, -0.68, -0.85, -1.02], "RPBE": [0.94, 0.07, -0.1, -0.27]}, "agreement": "The functionals agree on the sign at 300 °C, where they differ by up to 0.97 eV, or 137% of its mean size."}, "O2": {"reaction": "Rh(s) + O2(g) → RhO2(s)", "electronic energy, and free energy at 200, 300 and 400 °C with each gas at 1 bar, in eV": {"rev-vdW-DF2": [-2.83, -1.84, -1.65, -1.45], "r²SCAN+rVV10": [-3.03, -2.04, -1.85, -1.66], "optB88-vdW": [-3.05, -2.07, -1.87, -1.68], "RPBE": [-1.83, -0.85, -0.65, -0.46]}, "agreement": "The functionals agree on the sign at 300 °C, where they differ by up to 1.22 eV, or 81% of its mean size."}, "H2": "none"}, "decomposition_in_the_gas": {"method": "Single points in Gaussian bases in our DFT code, on PBE0-D3(BJ) structures, for the single steps that a search with the learned potential OrbMol-v2 found likeliest. Saddles have transition-state theory's rates, and bonds that break without one a ceiling, from rejoining at every collision. The rates are for 10 Pa of the vapour in 100 Pa of N2, and are forward ones alone, so less is lost where the products rejoin. Surfaces, chains and routes of several steps aren't counted, and can be far faster. Against 5 measured rates of silanes' and aluminium alkyls' eliminations at high pressure, the rates were off by a mean factor of 18.1 in ωB97M-V, 19.8 in PBE0-D3(BJ) and 86.0 in r²SCAN-D4. As free-energy barriers, in ωB97M-V, 8 differences between them of over 0.2 eV (0.68 on average) were 29% off, and 100% had the right sign. So ωB97M-V missed our pass mark (tenfold, with differences under 50% off and 85% right in sign). No transition metal's rate was checked, nor the slowing at low pressure. These rates aren't in the simulation.", "[RhCl(CO)2]2": {"fastest_at_400_°C": "Rh2Cl2(CO)4 → Rh2Cl2(CO)3 + CO", "log10 of a ceiling on the calculated channels' forward rate per second at 200, 300 and 400 °C": {"ωB97M-V": [-3.2, 0.6, 3.3], "PBE0-D3(BJ)": [-6.4, -2.0, 1.1], "r²SCAN-D4": [-8.6, -3.8, -0.5], "ωB97M(2)": [-6.1, -1.8, 1.2]}, "notes_on_the_results": {"doubts": ["The splitting of Rh2Cl2(CO)4 isn't counted as decomposition. In ωB97M-V, under 0.1% of the formula units in 10 Pa are single RhCl(CO)2 at 100 °C, and 0.156% at 400 °C. The total lacks their reactions with each other, and the oligomers' own channels, but for a neutral ligand's loss."]}}, "O2": {"fastest_at_400_°C": "O2 → 2 O", "log10 of a ceiling on the calculated channels' forward rate per second at 200, 300 and 400 °C": {"ωB97M-V": [-48.3, -38.7, -32.0], "PBE0-D3(BJ)": [-49.1, -39.4, -32.5], "r²SCAN-D4": [-51.4, -41.2, -34.1], "ωB97M(2)": [-47.9, -38.4, -31.7], "CCSD(T)": [-45.8, -36.6, -30.2]}}, "H2": {"fastest_at_400_°C": "H2 → 2 H", "log10 of a ceiling on the calculated channels' forward rate per second at 200, 300 and 400 °C": {"ωB97M-V": [-39.8, -31.6, -25.8], "PBE0-D3(BJ)": [-38.0, -30.1, -24.5], "r²SCAN-D4": [-39.4, -31.3, -25.6], "ωB97M(2)": [-39.8, -31.6, -25.8], "CCSD(T)": [-40.2, -31.9, -26.1]}}}}, "simulated_growth": {"about": "Simulated every 25 °C. Growth is the metal's atoms a nm² in the last cycle, and counts from 0.15. It's unlimited, as in chemical vapour deposition, if it's over 30 or if a dose of the precursor by itself still deposits over a quarter as much after 200 to 1,900 s of it, on the shared steps, which lack any traps or routes that this cycle's add. That deposit may then still be changing, by tenfold or more. What one reactant deposits otherwise is named at about that share, and etching is a net loss of the metal. Such rates assume an endless supply of gas. Self-limited growth needn't be saturated, since the cycle may clear the residues that stop a reactant by itself. A window is where growth is self-limited, the metal's share of the deposit is within 9 at.% of the film's, the precursor doesn't go on depositing with its residues, and no foreign solid is named. One is named only if it's favoured at the end of every dose (in unlimited growth, of the precursor's), among the elements and the incomplete set of compounds, nearly all binary, that were calculated. The face also has to hold over one atom a nm² of each of its foreign elements, even if only in whole ligands, so a solid may be favoured within a window too. Of several, the one that gains most for each of its atoms is named, though another may be more stable. All four functionals put every checked deposition from a halide, a carbonyl or RuO4 too far uphill, by about half of its enthalpy's mean size, so a lack of growth, or etching, may be false even where they agree.", "doubt": "The precursor's carbon has no sink in the model's main runs, so any that stays shuts the face, and limits the growth by assumption. A lack of deposition by the precursor alone, or a window's upper end, is therefore no sign that it's stable. In the other limit, if its carbon can also become graphite with no barrier, which may be too easy, the precursor alone first goes on depositing at 200 °C in rev-vdW-DF2. Only bare C atoms and chains become graphite, so any other fragments can jam the face, and delay that by over 100 K. RhCl3 (which is assumed to be as volatile as RhI3) or RhO2 leaves as fast as its vapour pressure in the model allows at 475 to 575 °C in rev-vdW-DF2; 550 to 650 °C in r²SCAN+rVV10; 525 to 650 °C in optB88-vdW; 350 to 425 °C in RPBE. That rate is an upper bound, and the pressure can be several powers of ten off, so any etching, onset or end of growth there is unsure. Near or below the simulated amounts of O*, DFT's layers rebuild the face or react, so their saturation is unsure, and a real face may go on reacting.", "rev-vdW-DF2": {"°C": [100, 150, 200, 250, 300, 350, 400], "Rh in a cycle": [6.6, 10, 11, 17, 85, 530, 2600], "Rh from the precursor alone, with no sink for its carbon": [0, 0.011, 0.39, 7.4, 78, 530, 2600], "Rh from the precursor alone, if its residues can form solids, and its carbon graphite, with no barrier": [0, 0.011, 0.39, 7.4, 78, 530, 2600], "C left in broken ligands by its first dose": [0, 0, 0, 0, 0, 0, 0]}, "r²SCAN+rVV10": {"outcomes": {"50 to 300 °C": "self-limited growth", "325 to 650 °C": "unlimited growth"}, "°C": [100, 150, 200, 250, 300, 350, 400], "Rh in a cycle": [6.5, 13, 10, 10, 12, 25, 130], "Rh from the precursor alone, with no sink for its carbon": [0, 0, 0, 0.075, 1.3, 15, 120], "Rh from the precursor alone, if its residues can form solids, and its carbon graphite, with no barrier": [0, 0, 0, 0.075, 1.3, 15, 120], "C left in broken ligands by its first dose": [0, 0, 0, 0, 0, 0, 0]}, "optB88-vdW": {"outcomes": {"50 to 225 °C": "self-limited growth", "250 to 650 °C": "unlimited growth"}, "°C": [100, 150, 200, 250, 300, 350, 400], "Rh in a cycle": [8.1, 8.0, 8.3, 14, 70, 400, 1900], "Rh from the precursor alone, with no sink for its carbon": [0, 0.011, 0.4, 6.8, 63, 400, 1900], "Rh from the precursor alone, if its residues can form solids, and its carbon graphite, with no barrier": [0, 0.011, 0.4, 6.8, 63, 400, 1900], "C left in broken ligands by its first dose": [0, 0, 0, 0, 0, 0, 0]}, "RPBE": {"outcomes": {"50 to 175 °C": "self-limited growth", "200 to 650 °C": "unlimited growth"}, "°C": [100, 150, 200, 250, 300, 350, 400], "Rh in a cycle": [6.9, 7.0, 9.4, 43, 330, 1800, 6300], "Rh from the precursor alone, with no sink for its carbon": [0, 0.097, 2.5, 36, 320, 1800, 6300], "Rh from the precursor alone, if its residues can form solids, and its carbon graphite, with no barrier": [0, 0.097, 2.5, 36, 320, 1800, 6300], "C left in broken ligands by its first dose": [0, 0, 0, 0, 0, 0, 0]}, "rev-vdW-DF2, if every adsorbate crowds every other": {"50 to 225 °C": "self-limited growth", "250 to 650 °C": "unlimited growth"}, "rev-vdW-DF2, if a metal atom can join or leave the film with one halogen, as at a kink": {"50 to 225 °C": "self-limited growth", "250 to 650 °C": "unlimited growth"}}, "one_simulated_cycle": {"about": "Cycle 3 of rev-vdW-DF2's simulation at 150 °C, on each nm². Only the largest amounts are given.", "doses": [{"dose": "[RhCl(CO)2]2", "gases_given_off_less_taken_up": {"CO(g)": 21, "[RhCl(CO)2]2(g)": -5.2, "RhCl(CO)2(g)": -0.023, "HCl(g)": 0.01}, "left_after_its_purge": {"Cl*": 10}}, {"dose": "O2", "gases_given_off_less_taken_up": {"O2(g)": -5.2, "Cl2(g)": 5.2}, "left_after_its_purge": {"O*": 10}}, {"dose": "H2", "gases_given_off_less_taken_up": {"H2(g)": -10, "H2O(g)": 10}, "left_after_its_purge": {}}]}, "simulated_window_up_to_400_°C": {"rev-vdW-DF2": "50 to 225 °C", "r²SCAN+rVV10": "50 to 300 °C", "optB88-vdW": "50 to 225 °C", "RPBE": "50 to 175 °C", "agreement": "All have one, and share 50 to 175 °C.", "rev-vdW-DF2, if every adsorbate crowds every other": "50 to 225 °C", "rev-vdW-DF2, if a metal atom can join or leave the film with one halogen, as at a kink": "50 to 225 °C", "what the precursor's own deposition leaves of each window if its carbon can also become graphite with no barrier": {"rev-vdW-DF2": "50 to 225 °C", "r²SCAN+rVV10": "50 to 300 °C", "optB88-vdW": "50 to 225 °C", "RPBE": "50 to 175 °C"}, "solids_within_a_cycle": "At 150 °C rev-vdW-DF2 favours solid RhO2 after O2, by 0.56 eV an atom. The model keeps such atoms on top, for another dose to remove, so a real film may be less pure, or that solid."}}